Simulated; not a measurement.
{"formula": "HfMnGe", "space_group": "P-62m", "property": "surface energy and work function", "of": {"face": "(1 1 -2 1)", "terminations": ["2 Ge, with 2 Hf at 0.22 Å beneath it as cut", "MnGe, with Hf at 0.45 Å beneath it as cut"]}, "method": {"name": "r²SCAN on a slab", "program": "dft", "known_error": "In our r²SCAN tests on four faces of Fe and Ni, work functions were 0.25 to 1.0 eV too low, and Fe's mean surface energy matched measurement; other magnets' are untested."}, "notes": ["The slab was started in the crystal's magnetic order, and no other was tried at the face.", "The surface stress is rough: in our test on one face of a metal, it went from 0.8 to 1.9 N/m with the mesh and the thickness.", "The moments are sizes, for each element's outermost atoms, however deep those lie. Each is within a sphere whose radius is about 0.4 of its atom's shortest bond, so a change in that bond at the face changes the value by that alone.", "The cut breaks 15.2 Hf–Mn (2.97 to 3.07 Å), 11.8 Hf–Ge (2.78 Å), 8.4 Mn–Ge (2.52 to 2.59 Å), 6.8 Hf–Hf (3.53 Å) and 3.4 Mn–Mn (2.90 Å) bonds per nm², for the two new faces together.", "The slab's two sides differ, so its energy and stress are their means, and any pair of numbers is in the order of the terminations.", "The slab is bare and stoichiometric. A learned potential (PET-OMat) chose its cut and starting positions, from which r²SCAN relaxed it, with its middle held. A reconstruction may have been missed, and no other thickness was tried.", "The values leave out spin–orbit coupling.", "The remaining notes are on the crystal's structure and ground state.", "r²SCAN can give a metal moments that are too large, or that the real one lacks, and can choose the wrong order.", "r²SCAN's large moments on Mn made several metals' volumes over 5% too large in our tests."], "values": {"mean_surface_energy_J_per_m2": 1.79, "work_function_eV": [4.37, 4.22], "mean_tensile_surface_stress_averaged_over_directions_N_per_m": 1.5, "outer_atoms_move_out_from_slab_middle_A": [{"Ge": 0.1}, {"Ge": 0.12, "Mn": -0.12}], "moment_within_spheres_of_topmost_atoms_μB": [{"Hf": 0.2, "Mn": 3.62}, {"Hf": 0.48, "Mn": 3.69}], "their_moment_within_spheres_in_the_crystal_μB": [{"Hf": 0.31, "Mn": 3.35}, {"Hf": 0.31, "Mn": 3.35}]}, "structure": {"cell": {"a": 6.756, "c": 3.771}, "sites": [["Hf", "3f", 0.4122, 0, 0], ["Mn", "3g", 0.7521, 0, 0.5], ["Ge", "1a", 0, 0, 0], ["Ge", "2d", "1/3", "2/3", 0.5]], "relaxed_in": "r²SCAN", "starting_structure": "a calculated one from the Materials Project", "slab": {"atoms": 45, "thickness_A": 12.6, "surface_cell": {"a": 7.74, "b": 7.74, "gamma": 98.3}}}, "ground_state": {"method": "r²SCAN", "program": "dft", "energy_above_hull_meV_per_atom": 0, "magnetic_order": "ferromagnetic"}, "run_times": {"this_property": ["The learned potential PET-OMat, first guess at the structure, which DFT may not use (9 atoms): 10 s on 4 vCPUs (Intel Xeon).", "The learned potential PET-OMat, screening and relaxations of candidate slabs, 3 runs (at most 96 atoms): from 25 s (1 face) to 2.3 min (11 faces) on 16 vCPUs (AMD EPYC), summing to 3.6 min.", "r²SCAN relaxation in a fixed cell (45 atoms, 25 k-points, spin-polarised, cell with vacuum, 7 steps): 13 s on one H100 GPU.", "r²SCAN relaxation in a fixed cell (27 atoms, 36 k-points, spin-polarised, cell with vacuum, 5 steps): 2.4 min on 4 vCPUs (AMD EPYC 9R45).", "r²SCAN single point (45 atoms, 49 k-points, spin-polarised, cell with vacuum): 3.3 min on 16 vCPUs (AMD EPYC).", "r²SCAN single point, 3 runs (spin-polarised): from 37 s (9 atoms, 1,152 k-points) to 4.1 min (9 atoms, 1,274 k-points) on 4 vCPUs, summing to 7.5 min.", "r²SCAN relaxation in a fixed cell (18 atoms, 60 k-points, spin-polarised, cell with vacuum, 5 steps): 84 s on 16 vCPUs (AMD EPYC).", "r²SCAN single point, 2 runs (spin-polarised): 68 s (9 atoms, 1,440 k-points) and 71 s (18 atoms, 120 k-points, cell with vacuum) on 16 vCPUs (AMD EPYC).", "Together these used 3.5 vCPU-hours and 13 s of an H100.", "These runs were for 3 cuts of its faces together."]}}